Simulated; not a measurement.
{"formula": "Li2UO3", "space_group": "Cmmm", "property": "effective masses", "method": {"name": "r²SCAN+U without spin–orbit coupling or phonons, as the bare bands' conductivity masses, averaged over each edge's carriers at 300 K", "program": "The DFT code and BoltzTraP2 26.3.1"}, "notes": ["A carrier's mass is the harmonic mean over directions.", "The distance to the next band is the least at one k-point, among the states within 0.1 eV of the edge.", "The masses are averaged over magnetic domains.", "The moments are held in their order, which a real crystal may have lost at 300 K. Another order, even of nearly the same energy, can halve or double a heavy mass.", "Values are capped at 50 mₑ. A heavier mass is only rough, and the interpolation's noise can make it far too light.", "These masses can depend strongly on the U, and with the same U two codes differed by a quarter in one of our tests. Real carriers in such a crystal may hop as small polarons, which are left out.", "In reality an actinide's 5f bands are much changed by spin–orbit coupling and by correlation, which are left out, so the figures for any edge that is made of them are only a rough guide.", "The remaining notes are on the crystal's structure and ground state.", "The ground state's moments on uranium are the spins alone, without the orbital moments that spin–orbit coupling brings. The real moments on uranium, and their order, may be quite different, or they may vanish.", "In our tests on UO₂, CeO₂ and CeF₃, the gap in r²SCAN+U was about 1 to 3 eV too narrow (against the measured gaps in Chen and Kaltsoyannis, J. Phys. Chem. C 126, 11426, 2022; Lukens et al., Chemical Science, 2023; and Itoh et al., Journal of Luminescence, 2009).", "With spin–orbit coupling a gap in r²SCAN+U is usually too narrow, so it needn't be nearer the real one than the gap without.", "r²SCAN+U can choose the wrong magnetic order, or give one to a crystal that really has none."], "caution": "Some of these results are doubtful; see the notes after them.", "values": {"electron_mass_mₑ": 5.1, "electron_masses_by_direction_mₑ": {"along c": 3.1, "along a": 6.7, "along b": 8.2}, "electron_density_of_states_mass_mₑ": 5.1, "effective_density_of_conduction_states_at_300_K_per_cm3": 2.9e+20, "distance_to_the_next_conduction_band_of_its_spin_eV": 0.08, "hole_mass_mₑ": 20, "hole_masses_by_direction_mₑ": {"along c": 7.5, "along a": "over 50", "along b": "over 50"}, "hole_density_of_states_mass_mₑ": 16, "effective_density_of_valence_states_at_300_K_per_cm3": 1.6e+21, "distance_to_the_next_valence_band_of_its_spin_eV": 0.19}, "structure": {"cell": {"a": 4.483, "b": 9.587, "c": 3.574}, "sites": [["Li", "4i", 0, 0.1589, 0], ["U", "2c", 0.5, 0, 0.5], ["O", "2d", 0, 0, 0.5], ["O", "4i", 0, 0.3554, 0]], "relaxed_in": "r²SCAN+U (U = 1 eV on uranium)", "starting_structure": "a calculated one from the Alexandria database"}, "ground_state": {"method": "r²SCAN+U", "program": "dft", "energy_above_hull_meV_per_atom": 38, "magnetic_order": "antiferromagnetic"}, "notes_on_the_results": {"notes": ["Holes: 7.52 mₑ along c, 73 along a and 480 along b, with a harmonic mean of 20.2. Their density-of-states mass, with all bands and valleys, is 16.1 mₑ. At the edge's own wavevector, the next band of its spin lies 0.37 eV lower. Among the states within 0.1 eV of the edge, that vertical distance falls to about 0.19 eV.", "The magnetic cell is twice as large as the crystal's primitive cell. That folds the bands, so the next band can be the same one, brought from another wavevector.", "The remaining notes are on the crystal's structure and ground state.", "An order of the f orbitals strains the crystal by up to 0.4%, which is averaged out in the structure that is given."], "on_the_method": {"known_error": "We have no test on magnets or on bands as narrow as its electrons' and holes', whose masses depend strongly on the functional and the U, and whose real carriers often hop as small polarons."}}, "run_times": {"this_property": ["r²SCAN+U single point with band energies, 5 runs (12 atoms, 288 k-points, spin-polarised): from 30 s (bands at 291 k-points) to 68 s (bands at 320 k-points) on 16 vCPUs (AMD EPYC), summing to 3.6 min.", "BoltzTraP2, band interpolation and Boltzmann transport (12 atoms, 10 bands, 565 irreducible k-points): 14 s on 4 vCPUs (Intel Xeon).", "Together these used 59 vCPU-minutes."]}}